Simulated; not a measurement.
{"formula": "Sr2Pd3AgGe4", "space_group": "P-4m2", "property": "Bader charges", "method": {"name": "r²SCAN, with Bader's analysis of the density", "program": "our DFT code", "known_error": "In our tests on over 100 crystals, our DFT code's and VASP's mean charges of an element differed by 0.01 e in the median, and by about 0.3 e at most, in perchlorates, where our DFT code's match a calculation with all the electrons."}, "notes": ["Sites are numbered by element in the order of the structure's list, and are given only where an element's atoms differ by 0.05 e or more.", "A Bader charge is not an oxidation state: in a salt it's usually smaller, and in an alloy it also counts how the atoms share the space.", "Our own script averages the atoms' charges, and gives any maximum of the density on a bond between two like atoms of a non-metal or metalloid to those atoms.", "Electrons between the atoms, as in an electride, count as an atom's unless the density has a maximum there."], "values": {"mean_charges_e": {"Sr": 1.41, "Pd": -0.73, "Ag": -0.31, "Ge": -0.08}, "charges_of_unlike_sites_e": {"Pd1": -0.59, "Pd2": -0.79, "Ge1": 0.01, "Ge2": 0.01, "Ge3": -0.18}, "mean_basin_volumes_Å3": {"Sr": 18.3, "Pd": 21.9, "Ag": 20.5, "Ge": 19.7}}, "structure": {"cell": {"a": 4.426, "c": 10.298}, "sites": [["Sr", "2g", 0, 0.5, 0.254], ["Pd", "1a", 0, 0, 0], ["Pd", "2g", 0, 0.5, 0.6223], ["Ag", "1b", 0.5, 0.5, 0], ["Ge", "1c", 0.5, 0.5, 0.5], ["Ge", "1d", 0, 0, 0.5], ["Ge", "2g", 0, 0.5, 0.8677]], "relaxed_in": "r²SCAN", "starting_structure": "a calculated one from the Alexandria database"}, "ground_state": {"method": "r²SCAN", "program": "our DFT code", "energy_above_hull_meV_per_atom": 43, "magnetic_order": "none"}, "run_times": {"this_property": ["Our DFT code, r²SCAN single point with Bader charges (10 atoms, 432 k-points): 41 s on 4 vCPUs (AMD EPYC)."]}}